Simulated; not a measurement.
{"formula": "TlPSe2S", "space_group": "Immm", "property": "refractive index and optical absorption", "method": {"name": "r²SCAN+rVV10 by independent particles, moved to HSE06's gap, without excitons, local fields, phonons or spin–orbit coupling", "program": "dft", "known_error": "In our tests on 54 crystals with direct gaps over 1.2 eV, it missed the refractive index measured below the gap by 3% on average, while Abbe numbers were about a quarter too high, and absorption near the edge was often only half the measured."}, "notes": ["Local fields, which are strong in a molecule or a molecular ion, would lower the index most along its bonds, and can halve the birefringence. If p, d or f levels of Tl form a band edge, spin–orbit coupling mixes them, which can brighten a weak or forbidden transition, though not one that parity forbids, and can shrink the spread between polarisations.", "The onsets share the error of HSE06's gap. In our tests on 150 semiconductors to which it gave 1 to 4 eV, HSE06 missed the measured gap by 0.3 eV on average, and was up to about 1 eV too narrow in ionic ones.", "Coordinates of k are in the reciprocal axes of the conventional cell.", "The remaining notes are on the crystal's structure and ground state.", "The gap in r²SCAN+rVV10 is typically 20 to 30% too narrow, by our tests."], "caution": "Some of these results are doubtful; see the notes after them.", "values": {"refractive_index_at_long_wavelengths": 2.66, "electronic_permittivity": 7.09, "refractive_index_at_589_nm": 2.96, "refractive_index_at_589_nm_by_polarisation": {"along a": 3.16, "along b": 2.7, "along c": 2.99}, "birefringence_at_long_wavelengths": 0.308, "birefringence_at_589_nm": 0.463, "abbe_number": null, "onset_of_direct_absorption_at_1_per_μm_eV": 1.92, "onset_above_band_gap_eV": 0.06, "onset_of_direct_absorption_at_10_per_μm_eV": 2.89, "direct_absorption_at_589_nm_per_μm": 0.96, "efficiency_of_an_ideal_solar_cell_0.5_μm_thick_by_direct_absorption_percent": 21.0}, "structure": {"cell": {"a": 7.133, "b": 8.004, "c": 9.205}, "sites": [["Tl", "4g", 0, 0.2636, 0], ["P", "4i", 0, 0, 0.3395], ["Se", "8m", 0.2532, 0, 0.2162], ["S", "4h", 0, 0.1943, 0.5]], "relaxed_in": "r²SCAN+rVV10", "starting_structure": "a calculated one, made by putting other elements into a structure from the Materials Project or the Crystallography Open Database and relaxing it with the learned potential PET-OMat"}, "ground_state": {"method": "r²SCAN+rVV10", "program": "dft", "energy_above_hull_meV_per_atom": 7, "magnetic_order": "none"}, "notes_on_the_results": {"notes": ["Every transition is moved up by 0.60 eV, which makes the least direct gap 1.86 eV, as in HSE06. That is also its band gap.", "The transition across r²SCAN+rVV10's least direct gap, at a point near k = (0, 0, 0.29), is weak: its Kane energy 2|p|²/m is 0.16 eV, as a mean over polarisations (0.47 along a, 0.00 along b and 0.00 along c). The first transition at that point whose mean Kane energy is 1 eV or more lies 1.58 eV higher.", "Some polarisation reaches 1 per μm at 1.86 eV, and at 2.44 eV all of them do, a spread of 0.58 eV. By axis, it is first reached at 1.86 eV along a, 2.44 eV along b and 2.39 eV along c.", "Up to 9 eV, the mean ε₂, smoothed by 0.1 eV, has peaks of 11 at 5.1 eV and 6.8 at 7.8 eV.", "Light of 589 nm lies above the direct gap, so the index there is the real part of a complex one, which we haven't tested and which can change fast with the wavelength. The mean index rises by 0.2314 from 656 to 486 nm, for an Abbe number of 8.5, which doesn't count, since the crystal absorbs at or near those wavelengths.", "Sunlight (AM1.5G) offers 17.9 mA/cm² above the band gap of 1.86 eV, of which a film 500 nm thick on a mirror, with no reflection at its front, absorbs 14.7. With only the radiative loss of a perfect absorber with that gap, a film's efficiency would be 21.0%."]}, "run_times": {"this_property": ["HSE06 single point with band energies (10 atoms, 4×4×4 k-mesh, bands at 4 k-points): 32 s on 16 vCPUs (Intel Xeon).", "r²SCAN+rVV10 single point with independent-particle optics (10 atoms, 4×4×4 k-mesh, 104 bands, k·p interpolation between the k-points): 77 s on 4 vCPUs (Intel Xeon).", "r²SCAN+rVV10 single point with independent-particle optics (10 atoms, 4×4×4 k-mesh, 1 k-point for the optics, 16 empty bands): 37 s on 4 vCPUs (Intel Xeon).", "Together these used 16 vCPU-minutes."]}}